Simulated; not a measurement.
{"formula": "BaRhBi", "space_group": "C2/m", "property": "relaxed structure and formation energy", "method": {"name": "r²SCAN+rVV10", "program": "our DFT code"}, "notes": ["A learned potential took the relaxation's first steps, and DFT finished it. No distortion of lower symmetry was looked for, except any that an order of spins or orbitals brings, so the crystal may be unstable against one.", "The values with spin–orbit coupling rest on a further run, with no atom moved. All the others leave it out. In our tests on six compounds, our DFT code and VASP differed by 0.01 eV per atom on average in the coupling's effect on the formation energy.", "The hull is built from a list of measured and predicted phases of these elements, in the same method. Most of those were relaxed by a learned potential and then loosely by DFT, which in a few left the potential's cell as it was.", "In our tests the cohesive energies of 22 transition metals missed by 0.4 eV per atom on average, and a compound carries its elements' errors in proportion.", "Without spin–orbit coupling, which lowers free atoms of Tl, Pb, Bi and Po, the cohesive energy is too high.", "The states at the Fermi level are averaged over about 0.1 eV.", "The formation energy is relative to bcc Ba, fcc Rh and rhombohedral Bi.", "Our list of phases has no other structure of this formula, so none was compared."], "values": {"formation_energy_eV_per_atom": -0.691, "energy_above_hull_meV_per_atom": 52, "cohesive_energy_eV_per_atom": 4.22, "band_gap_eV": 0.0, "states_at_fermi_level_per_eV_per_atom": 0.38, "unenhanced_sommerfeld_coefficient_mJ_per_K2_per_mol_of_atoms": 0.91, "density_g_per_cm3": 8.43, "volume_Å3_per_atom": 29.51, "magnetic_order": "none", "formation_energy_with_spin_orbit_eV_per_atom": -0.675, "band_gap_with_spin_orbit_eV": 0.0, "states_at_fermi_level_with_spin_orbit_per_eV_per_atom": 0.39, "dimensions_of_bonding": 3, "is_polar": false, "nearest_neighbours_Å": {"Rh–Bi": 2.68, "Ba–Rh": 3.11}, "neighbours": {"Ba": "4 Rh (1 at 3.11, 1 at 3.32 and 2 at 3.54 Å) and 7 Bi (2 at 3.69, 1 at 3.71 and 4 at 3.83 Å)", "Rh": "3 Bi (2 at 2.68 and 1 at 2.72 Å), 2 Rh at 2.88 Å and 4 Ba (1 at 3.11, 1 at 3.32 and 2 at 3.54 Å)", "Bi": "3 Rh (2 at 2.68 and 1 at 2.72 Å) and 7 Ba (2 at 3.69, 1 at 3.71 and 4 at 3.83 Å)"}, "shortest_distances_of_other_pairs_Å": {"Bi–Bi": 3.9}, "lowest_mixture_of_other_formulas": [{"formula": "Ba5Bi4", "space_group": "Cmce", "share_of_atoms": 0.5, "formation_energy_eV_per_atom": -1.187, "structure_is_by_analogy": true}, {"formula": "Rh", "share_of_atoms": 0.278}, {"formula": "BaRhBi2", "space_group": "Cmcm", "share_of_atoms": 0.222, "formation_energy_eV_per_atom": -0.675, "structure_is_from": "Alexandria"}], "energy_above_that_mixture_meV_per_atom": 52}, "structure": {"cell": {"a": 12.923, "b": 4.69, "c": 6.04, "beta": 104.69}, "sites": [["Ba", "4i", 0.1215, 0, 0.3028], ["Rh", "4i", 0.2089, 0, 0.8688], ["Bi", "4i", 0.3938, 0, 0.2062]], "relaxed_in": "r²SCAN+rVV10", "before_relaxation": {"source": "a calculated one from the Alexandria database", "space_group": "C2/m", "cell": {"a": 13.072, "b": 4.749, "c": 6.168, "beta": 104.43}, "sites": [["Ba", "4i", 0.1218, 0, 0.3053], ["Rh", "4i", 0.2092, 0, 0.8676], ["Bi", "4i", 0.3933, 0, 0.2011]]}}, "notes_on_the_results": {"notes": ["No lower state came from starting with parallel or opposed spins."], "on_the_method": {"known_error": "On compounds with a large volume per atom in our tests, it missed measured formation enthalpies by 0.06 eV per atom and volumes by 1.7% on average. Its competing phases and elements may have used any of our builds. Put on one zero, their energies agreed within 0.13 meV per atom in nine of ten, but about one magnetic run in fifty ended in another state."}}, "run_times": {"relaxation_and_ground_state": ["The learned potential PET-MAD, first guess at the structure, which DFT may not use (6 atoms): 9 s on 4 vCPUs (AMD EPYC).", "Our DFT code, r²SCAN+rVV10 single point, 4 runs (6 atoms): from 8 s to 12 s (both of those: 200 k-points, light settings) on 4 vCPUs (AMD EPYC), summing to 41 s.", "Our DFT code, r²SCAN+rVV10 single point, 9 runs: from 8 s (6 atoms, 200 k-points, spin-polarised, light settings) to 13 s (12 atoms, 96 k-points, spin-polarised, light settings) on 16 vCPUs (AMD EPYC), summing to 94 s.", "Our DFT code, r²SCAN+rVV10 relaxation (6 atoms, 243 k-points, 6 steps): 13 s on 16 vCPUs (AMD EPYC).", "Our DFT code, r²SCAN+rVV10 single point with band energies (6 atoms, 240 k-points, bands at 396 k-points): 12 s on 16 vCPUs (AMD EPYC).", "Our DFT code, r²SCAN+rVV10 single point with density of states (6 atoms, 135 k-points, 1,080-point k-mesh for the density of states): 9 s on 16 vCPUs (AMD EPYC).", "Our DFT code, r²SCAN+rVV10+SOC single point with density of states (6 atoms, 135 k-points, 1,080-point k-mesh for the density of states): 36 s on 16 vCPUs (AMD EPYC).", "Together these used 47 vCPU-minutes."]}}